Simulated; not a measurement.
{"formula": "V2Ga", "space_group": "Cmcm", "property": "magnetic ground state among collinear orders", "method": {"name": "r²SCAN", "program": "dft", "known_error": "On metals of V to Ni other than oxides and halides in our tests, it told rightly whether a magnet has a net moment or is an antiferromagnet in 82 of 96, made strong magnets' net moments 14% too large on average, and gave moments to 13 of 22 that have no magnetic order. Its competing phases and elements may have used any of our builds. Put on one zero, their energies agreed within 0.13 meV per atom in nine of ten, but about one magnetic run in fifty ended in another state."}, "notes": ["The moments are spins alone, and a site's is that within a sphere whose radius is about 0.4 of its atom's shortest bond.", "A label such as V1 counts that element's sites, in the structure's order.", "Plain r²SCAN's moments in the antiferromagnetic metals that we tested were about right where the measured ones are large, but 1 to 2 μB too high where those are about 2 μB or less. Plain r²SCAN also gives moments, small or large, to many metals that have no magnetic order."], "caution": "Some of these results are doubtful; see the notes after them.", "values": {"magnetic_order": "antiferromagnetic", "kind_of_order_is_decided_in_this_method": true, "net_moment_μB_per_formula_unit": 0.0, "site_moments_μB": {"V1": [0.87, -0.87], "V2": [0.28, -0.28]}, "list_of_orders": [{"order": "the ground state's order (spins opposed in all of the V1–V1 pairs at 2.52 Å)", "energy_meV_per_magnetic_atom": -9.3}, {"order": "spins opposed in half of the V1–V1 pairs at 2.52 Å (0.3 μB on V)", "energy_meV_per_magnetic_atom": -1.2}, {"order": "no moments", "energy_meV_per_magnetic_atom": 0}]}, "structure": {"cell": {"a": 4.066, "b": 12.096, "c": 3.345}, "sites": [["V", "4c", 0, 0.0789, 0.25], ["V", "4c", 0, 0.7616, 0.25], ["Ga", "4c", 0, 0.4084, 0.25]], "relaxed_in": "r²SCAN", "starting_structure": "a calculated one from the Alexandria database"}, "ground_state": {"method": "r²SCAN", "program": "dft", "energy_above_hull_meV_per_atom": 44}, "notes_on_the_results": {"notes": ["By their coarse meshes of k-points, the list's energies can be several meV off.", "Another structure of this formula, one from OQMD in space group I4/mmm, lies 8 meV per atom below the crystal.", "Spins are opposed in all of the V1–V1 pairs at 2.54 Å and in none at 3.34 Å. The spins form alternating (112) layers, 1.5 Å apart. DFT often gives a metal weak moments that the real one lacks, so this one's may not be real.", "This is the lowest state found from ten collinear starts. The list's distances and energies, per magnetic atom, are from rougher runs with fewer k-points, on the structure relaxed from parallel spins. With the two compared states relaxed and with the full k-points, this state lies 12.0 meV per magnetic atom below the state without moments. The atoms that count as magnetic here are half of the V.", "In its magnetic order, a distortion strains the crystal by up to 0.2%, which is averaged out in the structure that is given."]}}